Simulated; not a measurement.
{"material": "amorphous La₂Hf₂O₇", "defect": "Mg in place of La", "method": "These results are calculated by density functional theory, in the hybrid HSE06 unless a key names another functional. The film is modelled by 6 periodic cells, with no surface, which were chosen from 8 for a low energy and a wide gap. First the learned potential PET-MAD-S 1.6 quenched them from the melt at about 80 K/ps, with springs to keep hot anions from pairing. r²SCAN then aged each by keeping whichever of over 100 local disturbances lowered it, and r²SCAN+rVV10 relaxed it to zero stress. Plain r²SCAN then relaxed its atoms once more. Each site is a random La atom of a cell. The film only relaxes about the defect, and isn't melted or annealed with it, so an impurity that was there during growth may be bonded otherwise. Our plane-wave PAW DFT code relaxed each charge at fixed volume and spin, first in r²SCAN (500 eV) from distorted starts and from the neighbouring charges' structures, and then in HSE06 (450 eV) from the best of those, at Γ. Spin–orbit coupling and zero-point motion are left out. Charged cells have Kumagai and Oba's correction, and vertical levels that of Gake et al., both in our own code, with the film's dielectric constants from perturbation theory in r²SCAN, at Γ in one to three of its cells.", "known_error": "In our tests, mostly on vacancies, H and main-group guests in oxides and nitrides, a site's thermodynamic level in HSE06 moved by 0.05 eV in VASP at the same structures (root mean square), by 0.2 in a cell four times as large, and by 0.2 with 60% more starts, which moved a mean of six sites by 0.1. Most hardly moved, and a few by 1 eV or more. Those starts moved HSE06's vertical levels by 0.4 eV, and formation energies in both HSE06 and r²SCAN by 0.2, apart from two sites in Si₃N₄. Where we compared them, HSE06's gaps of such cells lay from about 1.5 eV under measured ones (SiO₂ and AlN) to about 1 over (Nb₂O₅), so whether a level near an edge is in a real film's gap isn't settled.", "check_against_measurements": "In HSE06, eleven vertical levels in amorphous oxides were 0.9 eV from measured absorption, photoemission and detrapping energies (root mean square), which misses our bar of 0.6, though an absorption also has the attraction that these leave out. The error in a change was 1.2 eV, against 2.1 for predicting none. HSE06's thermodynamic levels in two silicate glasses failed against redox potentials in melts: under 80% of pairs were in order, and changes were worse than predicting none. A melt compensates each charge and these cells don't, and the errors follow the defect's charge, by about 1 eV for each unit.", "definitions": "A level is the Fermi level at which two relaxed charges are equal in energy, whatever barrier lies between them. A vertical level keeps the atoms of its first charge, and has no attraction between electron and hole. Each method's edges are its own highest filled and lowest empty levels of the same cell with nothing added. They can be tail states, and they and the film's own traps can lie on the miscoordinated atoms that a fast quench leaves. U is the level at which a charge gains an electron less that at which it loses one. It is given only at sites where every carrier is on or beside the defect, and the spin on the Mg changes in both steps with no bond between anions made or broken, so its mean needn't be the difference of the mean levels. A carrier counts as spread if under about half of it lies in a sphere of 15 atoms' volume. So small a cell can't hold a shallow, hydrogen-like state. A state with no unpaired electron is spin-restricted. Each method has its own state of each charge, which is the lowest that it found, except that one with a spread carrier has to be 0.7 eV lower to count, and one with a carrier trapped elsewhere 0.5 eV. Charges that weren't tried can be lower, as the film itself can trap further carriers. A bond is any contact within 0.45 Å of the covalent radii's sum that no third atom bridges at over 80°. Formation energies have the Fermi level at the method's own valence edge, and exchange atoms with hcp Mg and double hcp La. They leave out what the glass itself gained, where undoing the defect shows a gain. If the Mg held all the change, its formal valence would be the charge plus 3. An atom's spin or share is that in its Voronoi cell.", "charges_tried": ["0", "−1"], "site": "4 of 6", "place_angstrom": [10.46, 1.84, 10.33], "bonds_of_the_La_that_was_there_in_r2scan": "O at 2.30, O at 2.37, O at 2.44, O at 2.44, O at 2.48, O at 2.52, O at 2.95 Å", "the_host_cells_atoms_by_number_of_bonds_in_r2scan": {"Hf": {"5": 1, "6": 17, "7": 2}, "La": {"6": 4, "7": 8, "8": 8}, "O": {"3": 20, "4": 45, "5": 5}}, "structure_before_relaxing_made_from_the_r2scan_host": {"lattice_angstrom": [[12.115, -0.033, -0.214], [-0.045, 11.335, 0.431], [-0.214, 0.438, 11.78]], "positions_angstrom": {"Hf1": [11.78, 10.47, 8.44], "Hf2": [11.48, 3.93, 7.73], "Hf3": [9.58, 3.86, 5.01], "Hf4": [0.79, 9.04, 11.22], "Hf5": [2.85, 4.09, 6.02], "Hf6": [7.45, 6.61, 6.14], "Hf7": [3.9, 0.92, 6.34], "Hf8": [0.33, 4.53, 2.94], "Hf9": [9.49, 1.21, 7.01], "Hf10": [3.72, 2.42, 3.08], "Hf11": [0.78, 6.91, 5.06], "Hf12": [2.95, 10.09, 8.84], "Hf13": [5.0, 4.72, 8.55], "Hf14": [10.8, 7.06, 7.2], "Hf15": [3.25, 10.85, 0.73], "Hf16": [1.59, 2.28, 0.96], "Hf17": [5.7, 8.06, 9.37], "Hf18": [6.61, 2.56, 7.28], "Hf19": [8.45, 10.87, 1.61], "Hf20": [7.06, 6.31, 0.39], "La21": [6.86, 10.0, 6.96], "La22": [9.32, 9.34, 10.6], "La23": [10.02, 10.01, 4.84], "La24": [6.19, 8.54, 3.3], "La25": [4.07, 7.78, 6.28], "La26": [6.25, 0.02, 9.93], "La27": [6.33, 4.81, 3.33], "La28": [0.29, 1.5, 4.88], "La29": [9.88, 6.97, 2.95], "La30": [3.67, 7.39, 0.85], "La31": [7.24, 1.2, 3.9], "La32": [8.31, 4.99, 9.38], "La33": [9.49, 2.85, 1.51], "La34": [5.47, 3.1, 11.91], "La35": [1.91, 6.31, 9.0], "La36": [11.8, 10.57, 1.74], "La37": [2.81, 10.19, 4.06], "La38": [11.21, 5.88, 11.34], "La39": [2.29, 2.3, 9.07], "O40": [7.58, 1.0, 8.11], "O41": [5.24, 6.16, 1.79], "O42": [2.29, 2.12, 6.02], "O43": [8.21, 2.67, 5.99], "O44": [6.75, 4.71, 7.19], "O45": [4.05, 3.92, 4.35], "O46": [6.97, 4.8, 12.55], "O47": [9.63, 3.07, 8.34], "O48": [9.87, 9.27, 2.55], "O49": [8.52, 11.35, 6.06], "O50": [7.59, 1.73, 12.24], "O51": [6.16, 7.61, 7.41], "O52": [1.59, 9.38, 1.24], "O53": [10.88, 2.55, 6.19], "O54": [3.54, 2.99, 1.12], "O55": [4.48, 3.05, 7.15], "O56": [9.78, 11.3, 12.07], "O57": [3.11, 10.34, 6.75], "O58": [7.2, 10.55, 3.19], "O59": [10.81, 5.15, 6.13], "O60": [11.02, 7.76, 5.17], "O61": [11.36, 5.74, 8.77], "O62": [7.73, 6.93, 2.14], "O63": [3.67, 7.91, 8.76], "O64": [8.89, 6.51, 7.61], "O65": [11.16, 8.19, 11.64], "O66": [5.08, 9.94, 8.79], "O67": [8.05, 8.41, 5.41], "O68": [10.08, 0.16, 8.59], "O69": [0.92, 4.24, 1.02], "O70": [11.79, 10.57, 10.49], "O71": [5.17, 9.45, 5.15], "O72": [1.14, 8.99, 9.14], "O73": [6.03, 5.98, 9.76], "O74": [3.68, 5.57, 7.15], "O75": [4.15, 9.44, 2.09], "O76": [1.37, 4.11, 7.54], "O77": [9.55, 0.65, 2.72], "O78": [3.93, 0.82, 4.26], "O79": [6.22, 3.16, 9.29], "O80": [11.11, 11.31, 6.64], "O81": [1.38, 11.53, 8.6], "O82": [5.44, 8.06, 11.37], "O83": [8.5, 6.93, 11.04], "O84": [0.31, 10.76, 4.24], "O85": [9.7, 4.05, 11.02], "O86": [10.61, 5.0, 1.75], "O87": [2.54, 0.59, 1.94], "O88": [2.93, 9.93, 10.95], "O89": [0.16, 6.55, 3.17], "O90": [1.44, 4.99, 4.81], "O91": [0.82, 7.02, 7.06], "O92": [1.57, 7.12, 11.24], "O93": [8.52, 5.58, 4.7], "O94": [7.6, 9.7, 0.21], "O95": [7.38, 9.25, 9.27], "O96": [3.92, 0.7, 8.39], "O97": [11.09, 3.34, 3.69], "O98": [11.78, 1.6, 0.8], "O99": [5.69, 2.5, 2.6], "O100": [1.88, 1.43, 11.23], "O101": [4.89, 11.77, 0.14], "O102": [10.6, 8.78, 8.16], "O103": [5.83, 6.6, 4.84], "O104": [2.37, 7.94, 4.63], "O105": [1.59, 2.78, 3.08], "O106": [3.48, 4.38, 9.75], "O107": [12.21, 2.99, 9.39], "O108": [5.9, 1.05, 6.05], "O109": [8.31, 3.3, 3.45], "Mg110": [10.46, 1.84, 10.33]}}, "gap_in_hse06_ev": 5.4, "gap_in_r2scan_ev": 4.3, "levels": [{"charges": "0/−1", "above_valence_edge_in_hse06_ev": 0.92, "below_conduction_edge_in_hse06_ev": 4.48, "above_valence_edge_in_r2scan_ev": 0.22, "notes_on_hse06": ["Here the spin changes on the atoms beside the Mg, and hardly on the Mg itself."]}], "vertical_levels": [{"from_charge": "0", "to_charge": "−1", "above_valence_edge_in_hse06_ev": 2.73, "below_conduction_edge_in_hse06_ev": 2.67}], "states_in_hse06": [{"charge": "0", "unpaired_electrons": 1, "carriers": "on or beside the defect", "lowest_of_the_charges_tried_at_fermi_levels": "below 0.92 eV", "formation_energy_in_r2scan_ev": 4.21, "bonds_of_the_added_Mg": "O at 2.03, O at 2.07, O at 2.07, O at 2.10, O at 2.13 Å", "atoms_with_most_spin": [{"atom": "O56", "spin": 0.73, "from_the_added_atom_angstrom": 2.1, "bonds": "Mg at 2.10, Hf at 2.26, La at 2.53, La at 2.68 Å"}, {"atom": "O98", "spin": 0.21, "from_the_added_atom_angstrom": 3.0, "bonds": "Hf at 2.02, La at 2.38, La at 2.48 Å"}], "other_minima": [{"uncorrected_energy_over_this_in_hse06_ev": 0.57, "unpaired_electrons": 1, "carriers": "some trapped elsewhere in the film"}], "unpaired_electrons_tried_in_either_method": [1], "starts": {"HSE06": 3, "r²SCAN": 9}, "largest_force_ev_per_angstrom": 0.024, "relaxed_positions_of_atoms_that_moved_over_0.15_angstrom": {"Hf4": [0.71, 8.84, 11.2], "Hf10": [3.8, 2.5, 3.25], "Hf16": [1.76, 2.23, 1.0], "Hf19": [8.66, 10.88, 1.64], "La22": [9.31, 8.99, 10.34], "La29": [10.17, 7.02, 1.82], "La31": [7.43, 1.19, 3.79], "La33": [9.67, 2.73, 1.41], "La34": [5.59, 2.92, 12.09], "La36": [11.99, 10.74, 1.65], "La38": [11.58, 5.32, 11.11], "O41": [5.29, 6.3, 1.88], "O48": [10.11, 9.38, 2.14], "O50": [7.46, 1.73, 12.82], "O52": [1.52, 9.22, 1.16], "O54": [3.7, 2.81, 1.25], "O56": [9.96, 12.36, 12.11], "O58": [7.51, 10.34, 3.18], "O65": [11.17, 7.71, 11.55], "O68": [10.4, 0.62, 8.67], "O69": [1.29, 4.23, 1.08], "O70": [11.44, 10.18, 10.57], "O77": [9.77, 0.58, 2.77], "O81": [1.32, 11.52, 8.74], "O85": [9.66, 3.91, 10.93], "O86": [10.88, 4.8, 1.48], "O87": [2.41, 0.39, 1.87], "O92": [1.68, 7.02, 11.17], "O93": [8.37, 5.46, 4.81], "O94": [8.16, 10.05, -0.11], "O98": [11.9, 1.77, 0.95], "O99": [5.77, 2.55, 2.82], "O101": [4.99, 11.6, 0.15], "O107": [12.09, 3.2, 9.52], "O109": [8.45, 3.28, 3.37], "Mg110": [10.38, 2.21, 9.99]}}, {"charge": "−1", "unpaired_electrons": 0, "lowest_of_the_charges_tried_at_fermi_levels": "above 0.92 eV", "formation_energy_in_r2scan_ev": 4.43, "correction_included_in_hse06_ev": 0.23, "bonds_of_the_added_Mg": "O at 2.08, O at 2.08, O at 2.09, O at 2.09, O at 2.15 Å", "other_minima": [{"uncorrected_energy_over_this_in_hse06_ev": 0.22, "unpaired_electrons": 0}], "unpaired_electrons_tried_in_either_method": [0], "starts": {"HSE06": 2, "r²SCAN": 8}, "largest_force_ev_per_angstrom": 0.037, "relaxed_positions_of_atoms_that_moved_over_0.15_angstrom": {"Hf4": [0.73, 8.88, 11.2], "Hf10": [3.86, 2.47, 3.26], "Hf16": [1.85, 2.32, 1.04], "Hf19": [8.69, 10.89, 1.49], "La22": [9.3, 9.03, 10.34], "La23": [9.99, 9.95, 4.67], "La27": [6.5, 4.82, 3.35], "La28": [0.25, 1.47, 4.71], "La29": [10.23, 7.06, 1.82], "La31": [7.5, 1.18, 3.74], "La33": [9.78, 2.67, 1.42], "La34": [5.63, 2.94, 12.1], "La36": [11.95, 10.91, 1.53], "La38": [11.57, 5.34, 11.1], "La39": [2.13, 2.29, 9.11], "O41": [5.35, 6.4, 1.91], "O45": [4.15, 3.99, 4.49], "O46": [6.81, 4.87, 12.56], "O48": [10.16, 9.43, 2.04], "O50": [7.45, 1.73, 12.89], "O54": [3.78, 2.94, 1.27], "O56": [9.86, 12.36, 12.16], "O58": [7.65, 10.32, 3.19], "O62": [7.91, 6.96, 2.09], "O65": [11.19, 7.73, 11.54], "O68": [10.38, 0.58, 8.64], "O69": [1.34, 4.31, 1.04], "O70": [11.45, 10.21, 10.55], "O77": [9.84, 0.62, 2.86], "O81": [1.32, 11.52, 8.76], "O84": [0.41, 10.78, 4.11], "O85": [9.67, 3.91, 10.93], "O86": [10.91, 4.83, 1.46], "O92": [1.7, 7.07, 11.16], "O93": [8.38, 5.45, 4.81], "O94": [7.97, 9.93, -0.07], "O97": [11.21, 3.44, 3.69], "O98": [12.09, 1.91, 1.34], "O99": [5.82, 2.55, 2.83], "O105": [1.81, 2.86, 3.2], "O107": [12.05, 3.16, 9.53], "O109": [8.5, 3.3, 3.34], "Mg110": [10.3, 2.14, 10.01]}}]}